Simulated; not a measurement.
{"formula": "La2MgPtO6", "space_group": "P2_1/c", "property": "point defect", "of": {"defect": "Pt on Mg's site"}, "method": {"name": "DD-RSH-CAM supercell at one k-point, with the atoms held where r²SCAN left them after a search in PBEsol, and corrected for its size", "program": "VASP 6.6.1, with our DFT code for the band gap and the permittivities, and pydefect 0.10.1 for the correction", "known_error": "This sort of defect wasn't checked systematically, but donors' levels deeper than 0.1 eV were 0.4 eV from measured ones on average, and anion vacancies' 0.2 eV."}, "notes": ["Charges from +4 to −2 were calculated, in a supercell of 80 atoms whose images lie 11.2 Å apart. There, at one mean-value k-point, away from Γ, VASP relaxed 27 defect structures with PBEsol, and then, with r²SCAN, the best at each charge that the defect held. A relaxation stops, often at its first step in the second functional, once it is predicted to gain under 4 meV more in the first or 8 meV in the second, and that gain is counted. One that runs out of steps may have up to 50 meV left. The size correction (after Kumagai and Oba) uses a static permittivity of 18.6 to 19.2 by axis.", "VASP then ran DD-RSH-CAM on five of the defect's structures and on the perfect cell, with the atoms held. Those are the states that were stable in r²SCAN or might become so, with any other spin that lay lowest in PBEsol but that neither of the two could hold, and the hybrid hasn't tested any other charge. The valence-band top is the perfect cell's highest level, moved by r²SCAN's step from its k-point to the true top, and the gap of 5.0 eV is DD-RSH-CAM's by our DFT code. These values leave out spin–orbit coupling, which narrows the ground state's gap by 0.09 eV. DD-RSH-CAM's share of exact exchange falls from 100% at short range to 20% at long range, which is the inverse of the crystal's electronic permittivity, and is half way between at 0.3 Å. Where a band edge is made of d levels whose shell isn't full, DD-RSH-CAM's gap can be far too wide: by 1 to 3 eV in the monoxides from MnO to NiO (Liu et al., 2020, J. Phys.: Condens. Matter 32, 015502). In our tests it is 0.7 eV too wide in TiO₂, whose shell is empty, and in LiCoO₂, whose cobalt has no moment, it is 6.5 eV where HSE06 gives 4.2.", "Where Pt has a partly filled d or f shell, its levels are less sure, since its structures and spins come from semilocal functionals, and a hybrid too can misplace such a shell.", "Each charge's spin was chosen at a k-point that splits degenerate levels, and in PBEsol unless another came close there, so a higher one may be the true one. Only the nearest neighbours are listed, so longer bonds may be left out.", "The remaining notes are on the crystal's structure and ground state.", "In our tests on compounds of Rh, Ir, Pd, Pt or Au with oxygen or a halogen, the gap in r²SCAN was typically 30 to 50% narrower than HSE06's, which may itself be too wide."], "caution": "Some of these results are doubtful; see the notes after them.", "structure": {"cell": {"a": 5.589, "b": 5.642, "c": 9.692, "beta": 125.23}, "sites": [["La", "4e", 0.2589, 0.0414, 0.7498], ["Mg", "2a", 0, 0, 0], ["Pt", "2d", 0.5, 0, 0.5], ["O", "4e", 0.1695, 0.0187, 0.2519], ["O", "4e", 0.2567, 0.7087, 0.0443], ["O", "4e", 0.3372, 0.2129, 0.0446]], "relaxed_in": "r²SCAN", "starting_structure": "a calculated one from the Open Quantum Materials Database"}, "values": {"host_band_gap_eV": 5.04, "stable_charges": [2, 1, 0, -2], "transition_levels": [{"charges": "+2/+1", "above_valence_band_eV": 2.37, "below_conduction_band_eV": 2.67}, {"charges": "+1/0", "above_valence_band_eV": 2.69, "below_conduction_band_eV": 2.35}, {"charges": "0/-2", "above_valence_band_eV": 3.6, "below_conduction_band_eV": 1.44}]}, "ground_state": {"method": "r²SCAN", "program": "our DFT code", "energy_above_hull_meV_per_atom": 0, "magnetic_order": "none"}, "notes_on_the_results": {"notes": ["As the Fermi level rises through the gap, the defect's charge goes from +2 to +1, then 0, then −2. (+2/+1) lies 2.37 eV above the valence-band top and 2.67 eV below the conduction-band bottom. (+1/0) lies 2.69 eV above the valence-band top and 2.35 eV below the conduction-band bottom. (0/−2) lies 3.60 eV above the valence-band top and 1.44 eV below the conduction-band bottom. It takes more than one electron at once (negative U), and there the charge −1 lies 0.50 eV higher.", "Counting from the valence-band top, the study from r²SCAN's energies, in HSE06's gap of 3.9 eV, has (+2/+1) at 1.88 eV; (+1/0) at 2.12 eV; (0/−2) at 2.75 eV. That puts (+2/+1) 2.02 eV, (+1/0) 1.78 eV and (0/−2) 1.15 eV below HSE06's conduction-band bottom.", "At a charge of +2, it has 6 O at 2.04 Å, where Mg had 6 O at 2.06 Å. At a charge of +1, with one unpaired electron and 59% of the atoms' spin on one Pt, it has 6 O at 2.06 to 2.17 Å, where Mg had 6 O at 2.06 Å. At a charge of 0, with two unpaired electrons and 62% of the atoms' spin on one Pt, it has 6 O at 2.14 Å, where Mg had 6 O at 2.06 Å. At a charge of −2, it has 2 O at 1.99 Å, where Mg had 6 O at 2.06 Å (of which 4 O are now 2.44 to 3.11 Å away), and lies 1.2 Å off the site.", "At a charge of +2, DD-RSH-CAM leaves a force of 0.8 eV/Å, net of any in the perfect cell, on an atom, so that state might gain up to some tenths of an eV by relaxing."]}, "run_times": {"this_property": ["Our DFT code, r²SCAN DFPT permittivity and Born charges with their ground state (20 atoms, 75 k-points, further k-points of its own for the field's response): 23 s on 16 vCPUs (AMD EPYC).", "Our DFT code, RPA@r²SCAN dielectric matrix at one q-point with its ground state (20 atoms, 2 k-points, 1,041 empty bands, 150 eV screening cutoff): 24 s on 16 vCPUs (AMD EPYC).", "Our DFT code, DD-RSH-CAM single point (20 atoms, 32 k-points): 89 s on 16 vCPUs (AMD EPYC).", "Our DFT code, DD-RSH-CAM's screened stand-in single point with band energies (20 atoms, 32 k-points, bands at 1 k-point): 1.8 min on 16 vCPUs (AMD EPYC).", "Our DFT code, r²SCAN single point (20 atoms, 36 k-points): 13 s on 4 vCPUs (AMD EPYC).", "Our DFT code, HSE06 single point with band energies (20 atoms, 32 k-points, bands at 1 k-point): 1.9 min on 16 vCPUs (AMD EPYC).", "Our DFT code, r²SCAN single point with band energies (20 atoms, 72 k-points, bands at 4 k-points): 22 s on 4 vCPUs (AMD EPYC).", "Our DFT code, r²SCAN DFPT Γ-point phonons, permittivity and Born charges with their ground state (20 atoms, 75 k-points, further k-points of its own for the field's response): 63 s on 16 vCPUs (AMD EPYC).", "pydefect, finite-size charge corrections, 28 runs: 1 to 2 s each on 4 vCPUs (Intel Xeon), summing to 55 s.", "Its runs, timed or not, include those on the perfect crystal, and the semilocal search for the defect's structures."]}}